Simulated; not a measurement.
{"subject": "Segregation of Si in place of Co to the Σ5 (310)[001] symmetric tilt boundary of CoSi2 (fluorite)", "series": ["Guests in place of Co at the Σ5 (310)[001] symmetric tilt boundary of CoSi2 (fluorite), in which the guest changes", "Si in place of Co at the grain boundaries of CoSi2 (fluorite), in which the boundary changes"], "method": "Plane-wave PAW r²SCAN, at a cutoff of 510 eV, with no spin–orbit coupling, zero-point energy or entropy. The periodic cell has 174 sites and one guest for every 0.89 nm² of the boundary, 8.4 Å from its images. Its size is fixed, and its second boundary, whose atoms are held, is 12.4 Å away. The learned potential PET-MAD proposed forms at the boundary from 78 starts. r²SCAN relaxed 7 of those forms, mostly the likeliest to be lowest. The perfect crystal, in a cell of 96 sites, was searched likewise. A guest beside a vacancy wasn't tried, and a large one may lie lower there. Relaxations ran to 0.015 eV/Å, looser than the program's default, on 4 k-points with a Gaussian smearing of 0.25 eV. Each energy is a single point on 26 k-points, at a smearing of 0.15 eV, with a search for lower electronic states, extrapolated to no smearing. In those the program solves a few k-points and interpolates to the rest, which isn't its default, and the search's trials take a coarser mesh. The other cells' meshes are about as dense. The other methods are such single points on r²SCAN's lowest structures, scaled to their own volume of CoSi2: PBEsol (390 eV, lengths × 0.9993) and RPBE (390 eV, lengths × 1.0144). Neighbours are an element's atoms up to 1.25 times as far as its nearest. A segregation energy is a form's energy less that of the guest's lowest form in the perfect crystal, so a negative one means that the boundary binds it. Whether the guest would dissolve or precipitate isn't tested.", "known_errors": "In our tests on 6 cases in conducting compounds, twice the area moved the lowest segregation energy by 0.03 eV on average (3% of the mean size, and at most 0.05 eV), and the change in the work of separation by 0.02 eV on average (2% of the mean size, and at most 0.03 eV). Harder searches on other potentials found a form over 0.05 eV lower, in the bulk or at the boundary, in 1 of 20 random cases, and on the faces in 1 of 20. The wider cells were of NiAl, RuAl and TiN, the searches were in those, ZrN and TaN, and neither had a silicide or an antisite. ", "lab_check": "Too few measurements could be compared to pass or fail our segregation energies in conducting compounds. Against the only one, a loosely measured free energy in NiAl, r²SCAN bound the guest too strongly, by 438% of the measured size.", "clean_boundary": {"method": "r²SCAN", "crystal": "fluorite", "sigma": 5, "disorientation_deg": 36.87, "energy_J_m2": 1.29, "excess_volume_A": 0.22, "work_of_separation_J_m2": 3.41, "roomiest_hole_radius_A": 2.49, "roomiest_hole_radius_in_the_bulk_A": 2.3, "repeat_in_coincidence_cells": 2, "found_by": "A search of 6,984 trials on interatomic potentials, ranked by the learned PET-MAD, varied the grains' slide, the boundary's number of atoms and its repeat, at the crystal's composition. r²SCAN relaxed the lowest candidates, and this is the lowest of those that ended soundly, or the simplest that ties with it. Another form lies within 3% of its energy."}, "in_the_perfect_crystal": [{"form": "in place of Co", "r²SCAN": {"site_without_the_guest": {"neighbours": "8 Si at a mean 2.30 Å", "Voronoi_volume_A3": 10.6}, "guest_to_neighbours_A": {"Si": [2.45, 2.45, 2.45, 2.45, 2.45, 2.45, 2.45, 2.45]}, "guest_Voronoi_volume_A3": 12.7, "largest_move_of_the_host_A": 0.15, "guest_Bader_charge_e": -0.8}}], "at_the_boundary": [{"form": "in place of Co, 0.2 Å from the plane", "such_places_per_nm2": 1.12, "r²SCAN": {"site_without_the_guest": {"neighbours": "6 Si at a mean 2.44 Å and 4 Co at a mean 2.58 Å", "Voronoi_volume_A3": 12.4}, "guest_to_neighbours_A": {"Co": [2.35, 2.36, 2.44, 2.74], "Si": [2.39, 2.54, 2.57, 2.57, 2.6, 2.85]}, "guest_Voronoi_volume_A3": 13.4, "largest_move_of_the_host_A": 0.25, "guest_Bader_charge_e": 0.23, "segregation_energy_eV": -1.24}}, {"form": "in place of Co, 2.0 Å from the plane", "such_places_per_nm2": 1.12, "r²SCAN": {"site_without_the_guest": {"neighbours": "7 Si at a mean 2.30 Å and 2 Co at a mean 2.76 Å", "Voronoi_volume_A3": 10.9}, "guest_to_neighbours_A": {"Co": [2.25], "Si": [2.36, 2.39, 2.43, 2.45, 2.5, 2.54, 2.55]}, "guest_Voronoi_volume_A3": 12.5, "largest_move_of_the_host_A": 0.27, "guest_Bader_charge_e": -0.32, "segregation_energy_eV": -0.39}}, {"form": "in place of Co, 1.2 Å from the plane", "such_places_per_nm2": 1.12, "r²SCAN": {"site_without_the_guest": {"neighbours": "7 Si at a mean 2.35 Å and 2 Co at a mean 2.56 Å", "Voronoi_volume_A3": 11.5}, "guest_to_neighbours_A": {"Co": [2.28, 2.37], "Si": [2.34, 2.38, 2.44, 2.46, 2.57, 2.68, 2.68]}, "guest_Voronoi_volume_A3": 12.8, "largest_move_of_the_host_A": 0.22, "guest_Bader_charge_e": -0.17, "segregation_energy_eV": -0.18}}, {"form": "in place of Co, 2.0 Å from the plane", "such_places_per_nm2": 1.12, "r²SCAN": {"site_without_the_guest": {"neighbours": "7 Si at a mean 2.29 Å and 1 Co at a mean 2.61 Å", "Voronoi_volume_A3": 10.9}, "guest_to_neighbours_A": {"Co": [2.29], "Si": [2.38, 2.42, 2.43, 2.47, 2.5, 2.57, 2.63]}, "guest_Voronoi_volume_A3": 13.0, "largest_move_of_the_host_A": 0.39, "guest_Bader_charge_e": -0.26, "segregation_energy_eV": -0.17}}, {"form": "in place of Co, 1.3 Å from the plane", "such_places_per_nm2": 1.12, "r²SCAN": {"site_without_the_guest": {"neighbours": "7 Si at a mean 2.30 Å and 2 Co at a mean 2.50 Å", "Voronoi_volume_A3": 10.7}, "guest_to_neighbours_A": {"Co": [2.3, 2.31], "Si": [2.35, 2.4, 2.41, 2.47, 2.5, 2.51, 2.55]}, "guest_Voronoi_volume_A3": 12.0, "largest_move_of_the_host_A": 0.24, "guest_Bader_charge_e": -0.07, "segregation_energy_eV": -0.03}}, {"form": "in place of Co, 0.5 Å from the plane (the roomiest site)", "such_places_per_nm2": 1.12, "r²SCAN": {"site_without_the_guest": {"neighbours": "6 Si at a mean 2.31 Å and 3 Co at a mean 2.86 Å", "Voronoi_volume_A3": 12.8}, "guest_to_neighbours_A": {"Co": [2.32, 2.68], "Si": [2.36, 2.43, 2.44, 2.46, 2.53, 2.58]}, "guest_Voronoi_volume_A3": 14.0, "largest_move_of_the_host_A": 0.39, "guest_Bader_charge_e": -0.04, "segregation_energy_eV": -0.02}}, {"form": "in place of Co, 2.8 Å from the plane (the tightest site)", "such_places_per_nm2": 1.12, "r²SCAN": {"site_without_the_guest": {"neighbours": "8 Si at a mean 2.30 Å", "Voronoi_volume_A3": 10.5}, "guest_to_neighbours_A": {"Si": [2.41, 2.42, 2.42, 2.47, 2.47, 2.47, 2.47, 2.5]}, "guest_Voronoi_volume_A3": 12.8, "largest_move_of_the_host_A": 0.23, "guest_Bader_charge_e": -0.69, "segregation_energy_eV": 0.78}}], "lowest_form": {"segregation_energy_eV": {"r²SCAN": -1.24, "PBEsol": -1.22, "RPBE": -1.03}, "agreement": "The methods agree on the sign. In r²SCAN, PBEsol and RPBE the boundary binds the guest. They span 0.21 eV, or 17% of the largest."}, "cohesion": {"method": "The cell is parted at a weak cut, though not the weakest, by 13 Å of vacuum, with a dipole correction, and relaxed. The change in the work of separation is the guest's energy on the faces less that in its lowest form at the boundary (Rice and Wang's measure), so a positive one strengthens it and a negative one embrittles it. This is ideal brittle parting, with no plasticity, and it matters only as far as the guest gathers there. r²SCAN relaxed 3 of the potential's forms on the faces.", "lab_check": "Too few measurements could be compared to pass or fail our changes to cohesion in conducting compounds. r²SCAN had the right sign for 0 of 2 guests that mechanical tests find to strengthen NiAl's boundaries, or for 2 of 2 with the guest left where the cut finds it. No other compound was checked.", "doubts": ["Some of these results are doubtful; see the notes after them."], "with_the_guest_in_its_lowest_form_on_or_just_under_either_face": {"form": "in place of Co, in the outermost plane of a face that ends in Co and Si", "r²SCAN": {"site_without_the_guest": {"neighbours": "4 Si at a mean 2.26 Å"}, "guest_off_that_site_A": 0.35, "guest_to_neighbours_A": {"Si": [2.42, 2.44, 2.5, 2.52]}, "largest_move_of_the_host_A": 0.1, "guest_Bader_charge_e": -0.04, "change_in_work_function_eV": 0.27, "segregation_energy_eV": -2.23}, "change_in_work_of_separation_eV_per_guest": {"r²SCAN": -0.99, "PBEsol": -1.01, "RPBE": -0.93}, "at_this_coverage": {"r²SCAN": {"J_m2": -0.18, "percent_of_the_clean_work": -5.2}}, "agreement": "The methods agree on the sign. In r²SCAN, PBEsol and RPBE it lowers the work of this parting, which may not be the easiest. They span 0.08 eV, or 8% of the largest."}, "with_the_guest_left_where_that_cut_finds_it": {"form": "in place of Co, 0.8 Å beneath the outermost plane of a face that ends in Si, though open to the vacuum", "r²SCAN": {"site_without_the_guest": {"neighbours": "6 Si at a mean 2.48 Å and 2 Co at a mean 2.45 Å"}, "guest_to_neighbours_A": {"Co": [2.23, 2.3], "Si": [2.44, 2.44, 2.58, 2.59, 2.66, 2.74]}, "largest_move_of_the_host_A": 0.65, "guest_Bader_charge_e": 0.18, "change_in_work_function_eV": 0.01, "segregation_energy_eV": -1.87}, "change_in_work_of_separation_eV_per_guest": {"r²SCAN": -0.62, "PBEsol": -0.75, "RPBE": -0.71}, "at_this_coverage": {"r²SCAN": {"J_m2": -0.11, "percent_of_the_clean_work": -3.3}}, "agreement": "The methods agree on the sign. In r²SCAN, PBEsol and RPBE it lowers the work of this parting, which isn't the easiest. They span 0.13 eV, or 17% of the largest."}, "notes_on_the_results": {"doubts": ["In r²SCAN and RPBE, on the faces, the cell without the guest is magnetic, which may be an artefact.", "So its faces are metastable, and the value of a guest that disturbs them is unsure by up to about 0.6 eV."]}}, "structure": {"about": "The lowest form at the boundary, relaxed in r²SCAN, in Å, from the guest outwards. The boundary is normal to z.", "cell": [[10.631, 0.0, 0.0], [0.0, 8.405, 0.0], [0.0, 0.0, 24.816]], "atoms": "Si 0.00 0.00 0.00; Co 1.46 0.62 -1.74; Co -1.30 -1.72 -0.94; Si 2.28 -0.69 0.23; Co 1.22 0.29 2.10; Si 0.10 2.33 -1.00; Si 0.08 2.14 1.42; Si 0.52 -2.51 0.26; Si -2.60 0.00 0.00; Co -1.30 -1.89 1.51; Si 0.05 -1.01 -2.66; Si 0.04 -1.35 3.23; Si 2.70 1.93 1.39; Si -2.71 2.33 -1.00; Si -2.68 2.15 1.42; Si 2.64 2.46 -1.05; Si 0.06 1.46 -3.46; Si -2.66 -1.01 -2.66; Si 2.70 -1.04 -2.68; Si 0.00 -3.56 -1.82; Si -3.13 -2.50 0.26; Co 1.36 3.79 0.33; Si 0.00 1.18 3.91; Co 4.02 0.87 -0.20; Si 2.63 -1.35 3.01; Co -1.31 3.13 -2.54; Co -1.30 2.90 2.98; Co -3.82 0.29 2.10; Si -2.64 -1.35 3.23; Si 0.00 -3.78 2.25; Co 4.01 -1.70 -0.90; Co -4.07 0.62 -1.74; Co -1.31 -0.18 -4.29; Co 1.36 -2.75 -3.43; Si -2.68 1.46 -3.46; Si 2.71 1.50 -3.49; Si 2.71 -3.48 -1.67; Si -2.61 -3.56 -1.81; Si 2.61 1.12 3.87; Si 4.01 -2.39 1.19; Si -2.60 1.18 3.91; Si -4.88 -0.69 0.24; Co -1.30 -0.49 4.84; Si -2.60 -3.78 2.25; Co 1.39 -3.07 3.92; Si 2.61 -4.03 2.23; Si 0.03 -1.89 -5.14; Co -3.96 3.80 0.32; Co 4.02 2.75 3.05; Co 4.01 3.25 -2.62; Co 1.36 2.31 -5.14; Si -5.30 1.93 1.39; Si 0.01 3.98 -4.30; Si -5.24 2.46 -1.05; Co -3.97 -2.76 -3.42; Co 4.01 -0.20 -4.35; Si 0.04 0.62 -5.97; Si 0.02 3.68 4.76; Si -5.30 -1.04 -2.68; Si 0.04 -2.21 5.62; Si -2.63 -1.89 -5.12; Co 1.34 2.00 5.57; Si 2.67 -1.89 -5.15; Co 4.02 -0.53 4.63; Si -5.23 -1.35 3.00; Co -3.98 -3.07 3.91; Si -2.62 3.98 -4.31; Si 2.68 4.01 -4.32; Si 0.04 0.34 6.47; Si -5.31 1.50 -3.50; Si -5.31 -3.48 -1.66; Si -2.66 0.61 -5.97; Si -2.62 3.68 4.77; Si 2.71 3.65 4.75; Si 2.70 -2.20 5.58; Si -2.63 -2.22 5.61; Si -5.21 1.12 3.87; Si 2.67 0.63 -6.02; Co -3.97 2.32 -5.15; Si 2.69 0.30 6.36; Si -5.21 -4.04 2.23; Si -2.64 0.33 6.48; Co 1.34 -1.06 -6.85; Co -1.31 -3.57 -5.98; Co -3.94 1.99 5.57; Si 0.02 3.15 -6.80; Co 1.37 -1.36 7.27; Si -5.29 -1.90 -5.15; Co -1.30 -3.89 6.45; Si 0.05 2.85 7.30; Co -1.31 1.42 -7.62; Si -5.28 4.01 -4.32; Co -3.96 -1.07 -6.83; Si -2.63 3.14 -6.83; Si 2.69 3.15 -6.82; Si -5.30 3.65 4.75; Si -5.30 -2.20 5.57; Si -5.29 0.64 -6.03; Co 4.02 -3.58 -6.00; Si 0.01 -2.75 -7.67; Si 2.68 2.84 7.25; Si -2.63 2.84 7.31; Si -5.29 0.30 6.37; Co -1.30 1.16 8.17; Co -3.97 -1.37 7.26; Co 4.03 -3.89 6.42; Si 0.00 -0.25 -8.52; Si -2.62 -2.74 -7.68; Si 2.70 -2.72 -7.66; Si 0.03 -3.02 8.12; Co 3.99 1.47 -7.72; Si -2.63 -0.26 -8.50; Si 2.63 -0.20 -8.56; Si 0.08 -0.49 8.96; Si 2.69 -3.05 8.06; Co 4.00 1.13 8.04; Si -2.61 -3.02 8.14; Si -5.29 3.14 -6.85; Si 2.72 -0.56 8.93; Si -2.70 -0.50 8.94; Si -5.27 2.83 7.26; Si 0.07 2.28 -9.17; Co 1.39 4.00 -8.50; Si -5.30 -2.74 -7.68; Co -1.30 -1.96 -9.45; Co 1.41 3.73 8.99; Si -2.64 2.24 -9.30; Si 0.12 1.97 9.74; Si 2.65 2.27 -9.39; Si -5.28 -0.22 -8.51; Si -5.26 -3.08 8.09; Co -1.30 -2.11 9.87; Co -3.96 3.99 -8.54; Si 2.72 1.99 9.74; Co 3.99 -1.88 -9.37; Si 5.29 -0.58 8.90; Si -2.66 1.92 9.90; Co 1.22 0.67 -10.33; Co -3.94 3.70 9.01; Co 1.47 0.32 10.69; Si 0.02 -3.70 -10.19; Co 4.02 -2.37 9.80; Si -5.26 2.26 -9.35; Co -3.98 0.59 -10.20; Si 0.11 -1.23 -10.99; Si 2.62 -3.50 -10.20; Si -2.57 -3.69 -10.20; Si -5.30 2.00 9.68; Si 0.04 -3.82 10.59; Co -1.15 2.77 -10.95; Si -2.68 -1.04 -11.01; Si 2.69 -1.03 -11.02; Co -4.16 0.30 10.61; Si 0.12 -1.38 11.42; Si -2.59 -3.82 10.62; Si 2.64 -1.54 11.34; Co -1.16 2.83 11.37; Si -2.68 -1.20 11.42; Si 2.74 -4.03 10.82; Si -5.19 -3.47 -10.21; Si 5.31 -1.06 -11.02; Si 4.08 3.23 -11.21; Si -0.24 0.91 -12.36; Co 4.09 2.56 11.53; Co 1.41 -2.89 -12.10; Si 2.26 1.57 -12.24; Si -5.21 -1.56 11.35; Co -2.57 1.06 -12.34; Si -5.26 -4.01 10.81; Si 0.63 3.42 -12.19; Co 3.99 0.00 12.20; Si -2.96 3.34 -12.16; Co -3.89 -2.95 -12.14; Si -4.82 1.42 -12.19"}, "run_times": ["relaxations with the learned potential PET-MAD, which propose the guest's sites, 3 runs (96 to 174 atoms): 59 to 599 s each on 16 vCPUs (AMD EPYC, Intel Xeon).", "r²SCAN relaxation, 11 runs (96 to 174 atoms): 70 to 458 s each on 8 vCPUs (AMD EPYC, Intel Xeon).", "r²SCAN single point, with a search for lower electronic states, in the DFT code, 2 runs (96 atoms): 462 to 477 s each on 8 vCPUs (AMD EPYC).", "PBEsol stresses of the perfect crystal, for its lattice, in the DFT code (3 atoms): 6 s on 16 vCPUs (AMD EPYC).", "PBEsol single point, with a search for lower electronic states, in the DFT code, 2 runs (96 atoms): 176 to 182 s each on 8 vCPUs (AMD EPYC).", "RPBE stresses of the perfect crystal, for its lattice, in the DFT code (3 atoms): 6 s on 16 vCPUs (AMD EPYC).", "RPBE single point, with a search for lower electronic states, in the DFT code, 2 runs (96 atoms): 163 to 236 s each on 8 vCPUs (AMD EPYC).", "r²SCAN single point, with a search for lower electronic states, in the DFT code, 11 runs (174 atoms): 43 to 158 s each on one H200.", "r²SCAN single point, with a search for lower electronic states, in the DFT code (174 atoms): 45 s on one H100.", "PBEsol single point, with a search for lower electronic states, in the DFT code, 2 runs (174 atoms): 18 to 44 s each on one H200.", "PBEsol single point, with a search for lower electronic states, in the DFT code, 3 runs (174 atoms): 22 to 47 s each on one H100.", "RPBE single point, with a search for lower electronic states, in the DFT code (174 atoms): 362 s on 16 vCPUs (AMD EPYC).", "RPBE single point, with a search for lower electronic states, in the DFT code, 2 runs (174 atoms): 25 to 54 s each on one H100.", "r²SCAN relaxation, 8 runs (174 atoms): 22 to 62 s each on one H200.", "RPBE single point, with a search for lower electronic states, in the DFT code, 2 runs (174 atoms): 44 to 53 s each on one H200."]}